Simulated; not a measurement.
{"material": "amorphous SiO₂/largely crystalline HfO₂ with an oxide layer of 50% Be and 50% P, at 3.6×10¹⁴ cations/cm²", "family": "thinner and thicker dipole layers between amorphous silica and largely crystalline hafnia", "design": {"dopant": "P", "codopant": "Be", "share": 50, "cations": 4}, "added_cations_1e14_per_cm2": {"Be": 1.81, "P": 1.81}, "method": "Learned potentials made this structure. NEP89 quenched the two films, and PET-MAD relaxed them, and then, with every mass set to 25 u, melted the middle of the stack at 5000 K, held it at 3200 K for 4.5 ps, cooled it to 1400 K in 9 ps and then to 100 K, and relaxed it. r²SCAN at 500 eV (PAW, Γ point, dipole correction) then relaxed it for up to 12 steps, towards 0.12 eV/Å. Atoms tagged 0 stayed where the potentials put them, and those tagged 2 moved as one body. The undoped stacks' and crystalline oxides' values were calculated beforehand in the DFT code, with the same PAW files. A threshold shift is the vacuum step of a blank, which is the same stack with a layer of HfO₂, less this stack's. In trials with P alone, at eight cations a cell, no chain of bonds joined the silica to the hafnia in 3 of 16 cells. The shift of such a cell is that of two separate faces with the oxide between them, and not of a bonded gate stack. The blank's layer has as many cations as this one. What HSE06 adds to the blank is taken from a blank with eight. No cell was tested for whether bonds still join the silica to the hafnia.", "check_against_measurements": "At this dose the method failed its check. With La, Al and Y, mean shifts from the blank were 0.165 V off, where predicting no shift gives 0.166, though the three came out in the measured order. From the stack with no layer, which wasn't the check's zero, they were 0.05 V off. The measured values were interpolated or scaled from other doses, and the other elements and quantities are unchecked at this one. No measured shift was compared for Be. No measured shift was compared for P.", "limits": "There is no silicon channel, gate metal or fixed charge, and the layer was put at the interface by hand. The potentials have no explicit long-range electrostatics. PET-MAD's energies favour large dipoles more than r²SCAN's do, so it probably exaggerates differences between layers. The slab's free faces can set its gap. The melt's height is fixed by an assumed volume for each oxide, which the added thickness mostly repeats.", "note": "This is one small glass. Its step scatters from glass to glass by 0.6 to 1.2 V, depending on the layer, so only the mean of many is a prediction. A state's shares are as the DFT code divides it among the atoms, and another division would give other shares.", "zero_of_the_shifts": "The blank only adds HfO₂ to HfO₂, which should shift nothing, yet its vacuum step lies 0.21 ± 0.05 V from that of the stack with no layer, for an unknown cause. So the zero of these shifts is unsure by about that much, and those from the blank were mostly more negative than the measured ones. This layer's mean shift is negative from the blank and positive from the stack with no layer, so the calculation doesn't show which way it moves a threshold.", "threshold_shift_of_all_cells_V": {"mean": -0.17, "standard_error": 0.089, "cells": 127, "mean_from_the_stack_with_no_layer": 0.041}, "r2SCAN": {"vacuum_step_hafnia_less_silica_eV": -1.701, "slab_gap_eV": 3.975, "highest_filled_state_shares": {"O": 0.93, "Si": 0.04, "Hf": 0.0, "P": 0.0, "Be": 0.02}, "lowest_empty_state_shares": {"O": 0.37, "Si": 0.0, "Hf": 0.62, "P": 0.0, "Be": 0.0}, "threshold_shift_V": 0.03, "largest_force_left_eV_per_angstrom": 0.096, "dopants": {"Be": {"effective_coordination_number": 3.25, "oxygen_bond_angstrom": 1.562, "share_of_its_oxygens_on_Si": 0.86, "share_of_its_oxygens_on_Hf": 0.43}, "P": {"effective_coordination_number": 3.95, "oxygen_bond_angstrom": 1.539, "share_of_its_oxygens_on_Si": 0.12, "share_of_its_oxygens_on_Hf": 0.75}}, "Si_O_Si_bridges": 43, "oxygens_on_one_Si": 10, "O_O_bonds": 0}, "structure_from_the_learned_potentials": {"cell_angstrom": [10.5, 10.5, 28.0], "elements": "O Si O O O O O O O O O O O Si Si Si O O Si Si O O O O Si Si O Si Si O Si O Si O O O O Si O Si Si O O O Si O O O O O Si O O O O O O O Si O Si O Si O O Si Si Si Si O O O Hf O O Hf Hf O O O O O O O O O O O O Hf O O O Hf O Hf O O O O O O Hf O Hf O O Hf Hf Hf O O Hf O O O Hf Hf O O O O Hf O Hf Hf O Hf O Hf O Hf O O Hf Hf O O O Hf O O O Hf O P Be Be P O O O O O O", "tags": "01100111000100001100110111110001100100111000001010010110000111100011001111121122222111212221111211212221112211212222112211212122112221122211121211111111111", "positions_angstrom": [[9.02, 7.674, 6.26], [6.29, 6.231, 14.662], [2.589, 7.143, 11.253], [6.569, 7.898, 8.87], [5.704, 0.952, 7.911], [3.828, 8.44, 14.514], [5.562, 6.39, 13.147], [2.426, 1.411, 10.348], [7.184, 9.766, 6.322], [5.627, 4.313, 5.694], [6.888, 3.154, 7.578], [1.598, 2.017, 12.839], [9.786, 10.264, 6.219], [10.114, 6.482, 6.598], [3.222, 9.884, 6.54], [6.782, 3.162, 5.95], [7.967, 9.796, 12.93], [1.2, 4.887, 11.953], [4.653, 4.762, 6.959], [9.652, 3.538, 6.234], [5.702, 6.167, 10.576], [0.302, 7.531, 10.177], [3.261, 10.345, 8.092], [5.679, 2.642, 9.963], [5.338, 5.34, 11.874], [1.848, 7.825, 9.932], [2.027, 9.424, 9.934], [9.83, 7.914, 11.409], [9.175, 4.836, 8.856], [6.327, 1.685, 5.46], [5.993, 0.391, 6.387], [6.877, 10.006, 10.449], [4.045, 9.861, 13.702], [0.166, 2.249, 6.093], [3.303, 5.57, 6.535], [9.721, 6.537, 12.274], [5.41, 5.811, 7.925], [2.508, 6.942, 6.952], [3.919, 0.406, 14.908], [5.651, 2.515, 11.579], [7.661, 8.872, 9.574], [2.224, 7.022, 8.544], [3.272, 8.268, 6.459], [9.987, 6.098, 8.19], [8.67, 9.215, 6.75], [1.891, 0.118, 5.918], [8.384, 7.998, 10.701], [4.352, 3.371, 7.796], [4.914, 0.997, 18.017], [10.084, 5.055, 5.787], [0.534, 0.724, 6.622], [6.682, 1.438, 12.119], [1.067, 7.062, 6.24], [2.927, 10.313, 12.577], [6.128, 3.971, 12.13], [8.748, 9.251, 8.372], [8.274, 3.358, 5.378], [9.363, 3.619, 7.817], [5.638, 2.512, 8.384], [4.165, 2.119, 12.08], [6.749, 10.308, 12.088], [3.795, 4.909, 11.747], [10.074, 5.014, 11.827], [4.597, 10.316, 5.82], [0.81, 0.624, 8.251], [6.348, 6.304, 9.125], [2.79, 1.296, 11.949], [2.499, 5.784, 12.142], [2.168, 0.381, 9.141], [7.698, 5.417, 9.12], [6.962, 7.527, 15.28], [9.742, 4.492, 10.328], [0.336, 7.466, 16.956], [7.263, 4.98, 14.799], [4.778, 3.953, 16.71], [2.019, 0.799, 22.189], [4.116, 1.882, 16.163], [0.093, 6.042, 18.346], [3.768, 7.198, 22.621], [3.768, 10.005, 22.561], [7.267, 10.007, 22.569], [7.27, 1.948, 22.62], [3.769, 4.756, 22.567], [0.005, 0.745, 17.975], [6.106, 1.239, 15.965], [3.728, 4.133, 19.007], [9.009, 4.802, 20.613], [1.876, 8.872, 16.775], [9.018, 7.524, 20.805], [9.018, 0.802, 22.191], [5.517, 10.05, 20.608], [3.379, 3.105, 14.729], [0.25, 3.066, 14.707], [7.135, 7.698, 17.284], [0.337, 8.831, 18.93], [2.019, 6.05, 22.194], [10.264, 6.204, 15.52], [2.787, 6.064, 13.763], [9.008, 10.051, 20.607], [7.5, 8.628, 19.013], [7.267, 4.758, 22.575], [5.518, 4.802, 20.612], [5.52, 0.801, 22.193], [5.745, 9.37, 16.975], [5.569, 4.785, 18.386], [2.437, 1.353, 17.368], [3.769, 1.946, 22.619], [0.27, 3.387, 21.093], [9.242, 4.63, 14.886], [1.875, 4.913, 18.546], [2.016, 4.798, 20.611], [9.362, 3.563, 16.717], [3.771, 8.636, 21.09], [2.02, 2.271, 20.802], [5.519, 7.523, 20.808], [2.016, 10.047, 20.606], [1.913, 10.151, 18.41], [8.996, 4.538, 18.46], [0.267, 10.006, 22.559], [0.27, 7.198, 22.619], [1.832, 3.933, 16.782], [0.988, 0.919, 15.165], [0.269, 8.635, 21.089], [9.82, 1.118, 13.288], [7.269, 3.392, 21.096], [9.044, 9.916, 18.526], [7.27, 7.2, 22.622], [3.77, 3.387, 21.093], [0.36, 3.508, 18.92], [0.625, 2.266, 16.753], [0.271, 1.947, 22.618], [9.018, 6.052, 22.196], [5.521, 2.274, 20.807], [2.568, 6.38, 17.125], [3.849, 8.039, 16.962], [5.52, 6.051, 22.197], [9.019, 2.275, 20.805], [0.268, 4.756, 22.564], [9.102, 8.517, 16.974], [3.233, 4.8, 15.535], [5.268, 6.792, 17.867], [2.019, 7.521, 20.804], [9.327, 4.181, 12.965], [7.268, 8.64, 21.093], [7.484, 0.523, 17.884], [0.529, 1.722, 13.93], [4.047, 7.002, 14.046], [9.409, 10.161, 12.848], [6.094, 0.408, 17.252], [5.387, 9.738, 12.795], [10.354, 9.169, 12.221], [7.669, 5.831, 17.72], [7.21, 3.643, 18.953], [3.503, 8.877, 18.738], [4.743, 6.242, 15.352]]}, "structure_after_r2SCAN": {"cell_angstrom": [10.5, 10.5, 28.0], "elements": "O Si O O O O O O O O O O O Si Si Si O O Si Si O O O O Si Si O Si Si O Si O Si O O O O Si O Si Si O O O Si O O O O O Si O O O O O O O Si O Si O Si O O Si Si Si Si O O O Hf O O Hf Hf O O O O O O O O O O O O Hf O O O Hf O Hf O O O O O O Hf O Hf O O Hf Hf Hf O O Hf O O O Hf Hf O O O O Hf O Hf Hf O Hf O Hf O Hf O O Hf Hf O O O Hf O O O Hf O P Be Be P O O O O O O", "tags": "01100111000100001100110111110001100100111000001010010110000111100011001111121122222111212221111211212221112211212222112211212122112221122211121211111111111", "positions_angstrom": [[9.02, 7.674, 6.26], [6.465, 6.272, 14.541], [2.713, 7.165, 11.211], [6.569, 7.898, 8.87], [5.704, 0.952, 7.911], [3.978, 8.455, 14.428], [5.652, 6.401, 13.064], [2.504, 1.414, 10.318], [7.184, 9.766, 6.322], [5.627, 4.313, 5.694], [6.888, 3.154, 7.578], [1.7, 2.035, 12.771], [9.786, 10.264, 6.219], [10.114, 6.482, 6.598], [3.222, 9.884, 6.54], [6.782, 3.162, 5.95], [8.044, 9.821, 12.913], [1.239, 4.981, 11.943], [4.653, 4.762, 6.959], [9.652, 3.538, 6.234], [5.684, 6.168, 10.553], [0.36, 7.414, 10.288], [3.261, 10.345, 8.092], [5.72, 2.66, 9.956], [5.373, 5.314, 11.835], [1.865, 7.815, 9.94], [1.965, 9.424, 9.925], [9.833, 7.826, 11.468], [9.175, 4.836, 8.856], [6.327, 1.685, 5.46], [5.993, 0.391, 6.387], [6.946, 10.023, 10.426], [4.146, 9.882, 13.631], [0.166, 2.249, 6.093], [3.303, 5.57, 6.535], [9.594, 6.426, 12.283], [5.41, 5.811, 7.925], [2.508, 6.942, 6.952], [4.044, 0.406, 14.853], [5.744, 2.514, 11.563], [7.683, 8.858, 9.566], [2.224, 7.022, 8.544], [3.272, 8.268, 6.459], [9.987, 6.098, 8.19], [8.67, 9.215, 6.75], [1.891, 0.118, 5.918], [8.434, 7.999, 10.688], [4.352, 3.371, 7.796], [5.281, 1.065, 17.805], [10.084, 5.055, 5.787], [0.534, 0.724, 6.622], [6.807, 1.469, 12.088], [1.067, 7.062, 6.24], [2.994, 10.311, 12.537], [6.196, 3.976, 12.117], [8.748, 9.251, 8.372], [8.274, 3.358, 5.378], [9.363, 3.619, 7.817], [5.638, 2.512, 8.384], [4.271, 2.084, 12.064], [6.848, 10.339, 12.053], [3.832, 4.873, 11.722], [10.112, 4.961, 11.793], [4.597, 10.316, 5.82], [0.81, 0.624, 8.251], [6.348, 6.304, 9.125], [2.887, 1.295, 11.907], [2.579, 5.817, 12.107], [2.168, 0.381, 9.141], [7.698, 5.417, 9.12], [7.188, 7.562, 15.097], [9.784, 4.457, 10.297], [0.594, 7.484, 16.754], [7.405, 4.996, 14.686], [5.028, 4.007, 16.559], [2.275, 0.888, 22.012], [4.362, 1.935, 16.022], [0.335, 6.118, 18.187], [4.024, 7.287, 22.444], [4.024, 10.094, 22.385], [7.522, 10.096, 22.392], [7.526, 2.038, 22.443], [4.024, 4.845, 22.39], [0.263, 0.814, 17.879], [6.334, 1.267, 15.667], [3.98, 4.217, 18.837], [9.264, 4.892, 20.436], [2.12, 8.926, 16.612], [9.273, 7.613, 20.629], [9.273, 0.891, 22.015], [5.773, 10.14, 20.431], [3.603, 3.145, 14.593], [0.397, 3.05, 14.638], [7.394, 7.77, 17.095], [0.587, 8.886, 18.766], [2.274, 6.139, 22.017], [10.472, 6.184, 15.375], [2.934, 6.108, 13.709], [9.263, 10.14, 20.431], [7.742, 8.711, 18.831], [7.522, 4.847, 22.398], [5.773, 4.891, 20.436], [5.775, 0.89, 22.016], [5.99, 9.413, 16.726], [5.824, 4.865, 18.217], [2.701, 1.437, 17.261], [4.024, 2.035, 22.442], [0.525, 3.476, 20.917], [9.388, 4.624, 14.783], [2.123, 4.999, 18.381], [2.272, 4.887, 20.434], [9.556, 3.599, 16.604], [4.026, 8.725, 20.914], [2.275, 2.361, 20.625], [5.774, 7.612, 20.631], [2.272, 10.136, 20.429], [2.161, 10.196, 18.238], [9.24, 4.634, 18.302], [0.522, 10.095, 22.382], [0.525, 7.287, 22.442], [2.063, 3.993, 16.636], [1.204, 0.935, 15.114], [0.525, 8.724, 20.913], [9.977, 1.04, 13.29], [7.524, 3.481, 20.92], [9.311, 9.954, 18.341], [7.526, 7.289, 22.445], [4.025, 3.476, 20.916], [0.61, 3.586, 18.751], [0.853, 2.336, 16.675], [0.526, 2.036, 22.442], [9.273, 6.141, 22.02], [5.776, 2.363, 20.631], [2.787, 6.442, 16.977], [4.093, 8.1, 16.782], [5.775, 6.14, 22.02], [9.274, 2.364, 20.628], [0.523, 4.845, 22.388], [9.368, 8.541, 16.805], [3.464, 4.83, 15.411], [5.527, 6.859, 17.718], [2.274, 7.61, 20.627], [9.451, 4.027, 12.9], [7.524, 8.73, 20.917], [7.812, 0.524, 17.51], [0.675, 1.697, 13.891], [4.221, 7.024, 13.953], [9.506, 10.094, 12.901], [6.387, 0.446, 16.957], [5.467, 9.774, 12.709], [10.401, 9.01, 12.355], [7.926, 5.905, 17.52], [7.463, 3.735, 18.791], [3.771, 8.959, 18.563], [4.939, 6.328, 15.271]]}, "run_times": ["melt and quench of 2 cells with the learned potential PET-MAD, 64 runs (155 atoms): 3,953 to 5,178 s each on 4 vCPUs (AMD EPYC).", "r²SCAN relaxation, 128 runs (155 atoms): 99 to 904 s each on 16 vCPUs (AMD EPYC, Intel Xeon).", "HSE06 single point, 3 runs (155 atoms): 358 to 512 s each on 16 vCPUs (AMD EPYC)."]}